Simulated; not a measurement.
{"formula": "Zr2Ni3PtSi4", "space_group": "P-4m2", "property": "electric field gradients and quadrupole couplings", "method": {"name": "r²SCAN", "program": "our DFT code", "known_error": "These runs use's own PAW data, which differ from the ground state's."}, "notes": ["The gradients are for atoms at rest. Vzz is the tensor's principal value of largest size. A coupling is the size of eQVzz/h, for the isotope's tabulated quadrupole moment Q (Stone, IAEA, INDC(NDS)-0833, 2021). A site's number counts its element's sites in the structure's order.", "Spin–orbit coupling is left out, which can move the gradients at and beside Pt. In our tests it moved some heavy elements' by next to nothing, and Bi's in Bi₂Se₃ by over half.", "We haven't compared a gradient at Pt with measurement, so the known error doesn't cover it."], "caution": "Some of these results are doubtful; see the notes after them.", "values": {"sites": {"Zr": {"Vzz_1e21_V_per_m2": 2.32, "asymmetry": 0.06, "isotope": "91Zr", "quadrupole_coupling_size_MHz": 9.88, "highest_NQR_line_MHz": 2.96}, "Ni1": {"Vzz_1e21_V_per_m2": 1.41, "asymmetry": 0.0, "isotope": "61Ni", "quadrupole_coupling_size_MHz": 5.52, "highest_NQR_line_MHz": 2.76}, "Ni2": {"Vzz_1e21_V_per_m2": 2.43, "asymmetry": 0.21, "isotope": "61Ni", "quadrupole_coupling_size_MHz": 9.51, "highest_NQR_line_MHz": 4.79}, "Pt": {"Vzz_1e21_V_per_m2": -8.51, "asymmetry": 0.0, "Vzz_axis": "along c"}, "Si1": {"Vzz_1e21_V_per_m2": -2.62, "asymmetry": 0.0}, "Si2": {"Vzz_1e21_V_per_m2": -2.57, "asymmetry": 0.0}, "Si3": {"Vzz_1e21_V_per_m2": -1.07, "asymmetry": 0.84}}}, "structure": {"cell": {"a": 3.883, "c": 9.357}, "sites": [["Zr", "2g", 0, 0.5, 0.263], ["Ni", "1a", 0, 0, 0], ["Ni", "2g", 0, 0.5, 0.6201], ["Pt", "1b", 0.5, 0.5, 0], ["Si", "1c", 0.5, 0.5, 0.5], ["Si", "1d", 0, 0, 0.5], ["Si", "2g", 0, 0.5, 0.8551]], "relaxed_in": "r²SCAN", "starting_structure": "a calculated one from the Alexandria database"}, "ground_state": {"method": "r²SCAN", "program": "our DFT code", "energy_above_hull_meV_per_atom": 15, "magnetic_order": "none"}, "notes_on_the_results": {"notes": ["By Löwdin's projections in our DFT code, Pt's d orbitals hold 8.95 electrons, and dxy + dx²−y² − (dxz + dyz)/2 − dz² is +0.01, with z along the axis of Vzz. These counts move charge from anions to cations, so they compare only between sites with like neighbours, and to about 0.03 electron. A positive imbalance makes Vzz more positive, but uneven p orbitals, which aren't counted, often outweigh it.", "The gradient at Pt is what is left of large parts that cancel.", "The gradient at Ni1 and Ni2 is less sure than the known error says. In our repeats of gradients over 0.3 × 10²¹ V/m² that passed our other checks, our DFT code's and VASP's sizes differed by over a quarter at 17 of 48 sites of Ni, against 4% of the sites of most other elements.", "At Zr, Ni1, Ni2, Si1, Si2 and Si3, a coarser mesh of k-points may change the gradient by up to a quarter, or by 0.04 × 10²¹ V/m² where it is small.", "Where the asymmetry is near 1, Vzz's sign and axis say little."]}, "run_times": {"this_property": ["Our DFT code, r²SCAN single point with electric field gradients (10 atoms, 2,700 k-points): 60 s on 4 vCPUs (Intel Xeon).", "Our DFT code, r²SCAN single point with electric field gradients on a coarser k-mesh as a check (10 atoms, 1,280 k-points): 96 s on 4 vCPUs (Intel Xeon).", "Our DFT code, r²SCAN single point (10 atoms, 648 k-points, spin-polarised): 81 s on 16 vCPUs (AMD EPYC).", "Together these used 32 vCPU-minutes."]}}